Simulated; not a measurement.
{"formula": "NdPdSn", "space_group": "P-62m", "property": "Mössbauer parameters", "of": {"nucleus": "119Sn"}, "method": {"name": "r²SCAN", "program": "our DFT code", "known_error": "In our tests its isomer shifts missed 27 measured ones by 0.12 mm/s on average, and its splittings were typically a quarter off, and too large for tin(II)."}, "notes": ["The parameters are for atoms at rest. Velocities are for the γ ray of 23.87 keV. The splitting has the sign of eQVzz, for the excited level's tabulated quadrupole moment Q of −132 mb (Stone, IAEA, INDC(NDS)-0833, 2021).", "The isomer shift is against CaSnO₃ or SnO₂, from the density at the nucleus by a straight line that is fitted to the measured shifts of 27 sites. How well it ranks similar crystals hasn't been tested. Any hyperfine field from the 4f moments of Nd is left out.", "Spin–orbit coupling is left out, which can move the gradients at and beside Sn. In our tests it moved some heavy elements' by next to nothing, and Bi's in Bi₂Se₃ by over half.", "The remaining notes are on the crystal's structure and ground state.", "Nd is calculated as trivalent, with its 4f electrons held in the core, so their moment and levels are left out. Its PAW file is pslibrary's, regenerated with an added f projector that was set by agreement with VASP.", "The ground state's values with spin–orbit coupling are our DFT code's without it, plus the changes that VASP finds in r²SCAN, since our DFT code can't add it with our PAW files that hold 4f electrons in the core."], "values": {"sites": {"Sn": {"isomer_shift_mm_per_s": 1.77, "quadrupole_splitting_mm_per_s": -0.82, "Vzz_1e21_V_per_m2": 9.75, "asymmetry": 0.29, "Vzz_axis": "at right angles to c"}}}, "structure": {"cell": {"a": 7.618, "c": 4.128}, "sites": [["Nd", "3f", 0.4117, 0, 0], ["Pd", "1a", 0, 0, 0], ["Pd", "2d", "1/3", "2/3", 0.5], ["Sn", "3g", 0.7491, 0, 0.5]], "relaxed_in": "r²SCAN", "starting_structure": "a calculated one from the Materials Project"}, "ground_state": {"method": "r²SCAN", "program": "our DFT code", "energy_above_hull_meV_per_atom": 0, "magnetic_order_without_4f_moments": "none"}, "notes_on_the_results": {"notes": ["By Löwdin's projections, Sn's valence shell holds 1.37 s and 2.96 p electrons, of which the p orbital along the axis of Vzz holds 0.89 electrons, and the two across it 1.04 each on average. These counts move charge from anions to cations, so they compare only between sites with like neighbours, and to about 0.03 electron. In our tests an imbalance of under 0.2 electron followed the gradient poorly. In a few test crystals an s electron was worth about +3.6 mm/s of shift, and a p electron −0.4."]}, "run_times": {"this_property": ["Our DFT code, r²SCAN single point with electric field gradients (9 atoms, 2,420 k-points): 28 s on 16 vCPUs (AMD EPYC).", "Our DFT code, r²SCAN single point with electric field gradients (9 atoms, 1,296 k-points): 51 s on 4 vCPUs (AMD EPYC).", "Our DFT code, r²SCAN single point (9 atoms, 588 k-points): 41 s on 4 vCPUs (AMD EPYC).", "Together these used 14 vCPU-minutes."]}}